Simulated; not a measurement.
{"film": "amorphous In–Ga–Zn oxide (In:Ga:Zn = 1:3:2)", "defect": "an oxygen vacancy", "method": "Plane-wave PAW DFT in VASP 6.6.1, with the potentials In_d, Ga_d_GW, Zn, O and H, at 450 eV, in a periodic amorphous cell of about 72 metal atoms, made self-consistent at the one k-point (¼, ¼, ¼). Each run begins with a rough one in PBEsol, which in a charged cell gives a BRMIX warning, as it starts from neutral atoms. Every run is a single point at a structure that r²SCAN relaxed in our DFT code, in a cell that a learned potential had quenched. A defect's structure is a minimum from a search about one site. It needn't be the lowest there, nor its charge the stable one. The cell has one defect for about 100 O, and a uniform background cancels any charge. Its O are matched to the perfect film's by the least movement, which also names any vacant site, and a distance from the defect is from the nearest of that site and its H. The O K edge is the absorption of X-rays by one O's 1s electron, in the dipole approximation, as the mean of three polarisations. The cell is made self-consistent, without spin, with a whole 1s electron or half of one taken from that O and from the cell, in the meta-GGA r²SCAN or LAK. With that density held, the empty levels are found at four special k-points. A line's energy is its level, plus the cost in total energy of the whole hole in the same functional, plus one constant for each method, which puts crystalline ZnO's highest peak at 537.6 eV, the median of seven published spectra, which span 1.1 eV. Lines are Gaussians, 1 eV wide at half height, and there are no vibrations or excitations of a second electron. Everything is for 528 to 548 eV. The edge is where the cross-section first reaches 0.25 Mb, the mean energy is weighted by it, and a peak is a maximum that stands out by 3% of the highest. An initial-state shift is the depth of r²SCAN's 1s level with no hole, less the mean in the perfect cell. For that, the levels of the half of the atoms that lie furthest from the defect are aligned with the perfect cell's. The O is the hydroxyl's, or at a vacancy the one within 4 Å whose level the vacancy changes most, up or down. It's compared with the O at the same site of the perfect film. A film's spectrum would be the mean over all its O. In, Ga and Zn count as bonded to O within 2.65, 2.35 and 2.5 Å, and to H within 2.45, 2.2 and 2.25, and H to O within 1.3.", "film's_making": "The film is modelled by 8 cubic, periodic and stoichiometric cells of 168 atoms, with no surface and no hydrogen of their own. A learned potential cooled each from a melt, at 10 K/ps from 1,900 to 700 K, at no pressure. r²SCAN relaxed the cells to zero pressure, though a cube keeps a shear stress of about 1 GPa, and aged them: it put a vacancy (neutral, and +2) or a proton at each O, or a hydride beside each metal atom, relaxed, undid that and relaxed again, and kept any form that was over 0.04 eV lower with no O–O or metal–metal bond. A wider search can still find lower ones. A sputtered or ALD film isn't made so, and its structure may differ.", "known_errors": "At three sites in r²SCAN with a whole hole, a 3×3×3 mesh in place of the four k-points changed the cross-section by 1% on average, and moved the edge and peaks by at most 0.1 eV, though a faint peak can come or go. No larger cell was tried, and no second code has repeated a spectrum.", "lab_check": "Six measured peaks of crystalline β-Ga₂O₃, In₂O₃ and Mg(OH)₂ were compared with our nearest ones. On the scale that we had fixed beforehand, from the highest peaks of ZnO and MgO, r²SCAN's with a whole hole were 1.0 eV off on average, or 30% of the peaks' spacing, which misses our bar of 15%. That matched different peaks of MgO, so after seeing the spectra we set the scale here on ZnO alone. On it the miss is 0.5 eV (15%) with a whole hole in either functional, which is no fresh test. Half a hole does as well on the oxides, but gives no separate first peak in the hydroxide. The heights weren't checked, and we found no measured spectrum of a film like these or of a defect.", "series": "O K edges: oxygen vacancies in amorphous In–Ga–Zn oxide (In:Ga:Zn = 1:3:2)", "cell": {"name": "cell 5, site 165", "atoms_with_no_defect": "In12 Ga36 Zn24 O96", "side_Å": 12.89, "film's_density_g/cm³": 5.48}, "charge": "0", "metals_about_the_vacant_site_in_the_perfect_film": "Ga2Zn", "atoms_within_4_Å_of_the_defect_or_described_below,_by_their_numbers_in_this_cell,_xyz_in_Å": "the vacant site: 0.00 0.00 0.00; Ga 44: -1.58 0.32 -0.06; Ga 36: 0.79 -0.79 -1.24; Zn 58: 0.73 -0.29 1.63; O 140: 0.99 -2.48 -0.55; O 153: -2.09 1.84 -0.94; O 142: -2.57 -0.91 -1.22; O 144: -2.55 0.40 1.55; O 77: -0.09 -0.77 -2.91; O 130: 2.38 -0.20 -2.00; O 132: 1.84 1.06 2.58; O 152: -0.29 -1.26 3.10; O 76: 2.21 -1.55 2.14; Ga 41: -1.75 -1.56 -2.82; O 114: 1.04 2.32 -2.68; Zn 63: -1.54 3.55 -0.26; Zn 71: -2.13 -0.48 3.22", "O": "atom 142", "is": "the most changed O within 4 Å", "neighbours_(and_how_many_O_each_metal_has)": "Ga at 1.86 Å (4 O), Ga at 1.92 Å (4 O), Ga at 1.95 Å (3 O)", "from_the_defect_Å": 2.98, "in_the_perfect_film": "Ga at 1.86 Å (4 O), Ga at 1.91 Å (4 O), Ga at 1.93 Å (4 O)", "moved_from_there_Å": 0.08, "initial-state_shift_in_r²SCAN_eV": 0.23, "of_which_the_change_from_the_perfect_film_eV": -0.1, "absorption_in_the_perfect_film": {"cross-section_in_Mb_at_every_0.5_eV_from_528_eV": {"r²SCAN, whole hole": "0.00 0.00 0.00 0.00 0.00 0.00 0.00 0.01 0.03 0.09 0.23 0.45 0.80 1.15 1.26 1.10 1.02 1.01 1.05 1.11 1.03 0.88 0.78 0.64 0.59 0.53 0.43 0.40 0.38 0.36 0.33 0.35 0.37 0.33 0.30 0.32 0.34 0.34 0.35 0.35 0.33", "r²SCAN, half a hole": "0.00 0.00 0.00 0.00 0.00 0.00 0.01 0.02 0.05 0.11 0.20 0.35 0.59 0.84 0.94 0.98 1.02 1.03 1.13 1.25 1.33 1.37 1.19 1.02 0.89 0.72 0.60 0.54 0.50 0.45 0.44 0.47 0.43 0.38 0.39 0.41 0.40 0.41 0.42 0.40 0.35", "LAK, whole hole": "0.00 0.00 0.00 0.00 0.00 0.00 0.00 0.01 0.04 0.11 0.26 0.49 0.82 1.16 1.22 1.05 0.98 0.98 1.01 1.05 0.96 0.83 0.75 0.62 0.57 0.51 0.42 0.39 0.37 0.34 0.33 0.34 0.37 0.32 0.28 0.31 0.33 0.33 0.34 0.35 0.32"}, "peaks_in_eV_(and_Mb)": {"r²SCAN, whole hole": "534.9 (1.26), 537.5 (1.11), 543.9 (0.37)", "r²SCAN, half a hole": "538.3 (1.38)", "LAK, whole hole": "534.8 (1.24), 537.5 (1.05), 543.9 (0.37)"}, "edge_eV": {"r²SCAN, whole hole": 533.07, "r²SCAN, half a hole": 533.2, "LAK, whole hole": 532.98}, "mean_energy_eV": {"r²SCAN, whole hole": 538.74, "r²SCAN, half a hole": 539.25, "LAK, whole hole": 538.7}}, "absorption_with_the_defect": {"cross-section_in_Mb_at_every_0.5_eV_from_528_eV": {"r²SCAN, whole hole": "0.00 0.00 0.00 0.00 0.00 0.00 0.01 0.03 0.10 0.27 0.49 0.68 0.83 0.98 0.97 0.88 0.83 0.77 0.87 1.03 1.04 0.98 0.89 0.76 0.62 0.50 0.43 0.44 0.43 0.38 0.34 0.34 0.34 0.33 0.31 0.32 0.33 0.36 0.39 0.39 0.34", "r²SCAN, half a hole": "0.00 0.00 0.00 0.00 0.00 0.01 0.02 0.06 0.15 0.28 0.42 0.58 0.71 0.79 0.83 0.90 0.87 0.82 0.90 1.04 1.20 1.32 1.28 1.15 0.90 0.69 0.63 0.59 0.54 0.48 0.45 0.43 0.41 0.39 0.39 0.39 0.41 0.45 0.46 0.41 0.38", "LAK, whole hole": "0.00 0.00 0.00 0.00 0.00 0.00 0.01 0.04 0.12 0.29 0.51 0.69 0.84 0.95 0.91 0.85 0.80 0.73 0.84 0.99 0.99 0.94 0.85 0.72 0.61 0.50 0.44 0.43 0.41 0.35 0.33 0.34 0.34 0.31 0.29 0.30 0.32 0.36 0.39 0.38 0.33"}, "peaks_in_eV_(and_Mb)": {"r²SCAN, whole hole": "534.7 (1.00), 537.7 (1.05), 547.2 (0.40)", "r²SCAN, half a hole": "535.6 (0.91), 538.6 (1.32), 546.9 (0.47)", "LAK, whole hole": "534.6 (0.96), 537.7 (1.00), 547.2 (0.39)"}, "edge_eV": {"r²SCAN, whole hole": 532.46, "r²SCAN, half a hole": 532.4, "LAK, whole hole": 532.4}, "mean_energy_eV": {"r²SCAN, whole hole": 538.77, "r²SCAN, half a hole": 539.18, "LAK, whole hole": 538.73}}, "change_from_the_perfect_film_eV": {"edge": {"r²SCAN, whole hole": -0.6, "r²SCAN, half a hole": -0.8, "LAK, whole hole": -0.59}, "mean energy": {"r²SCAN, whole hole": 0.03, "r²SCAN, half a hole": -0.08, "LAK, whole hole": 0.04}}, "run_times": ["r²SCAN ground state, with core levels and field gradients, in VASP, 2 runs (167 to 168 atoms): 504 to 742 s each on 16 vCPUs (Intel Xeon).", "r²SCAN single point with a core hole, and its absorption at that density, in VASP, 2 runs (167 to 168 atoms): 2,839 to 3,348 s each on 16 vCPUs (AMD EPYC).", "r²SCAN single point with half a core hole, and its absorption at that density, in VASP, 2 runs (167 to 168 atoms): 2,130 to 3,026 s each on 16 vCPUs (AMD EPYC, Intel Xeon).", "LAK single point with a core hole, and its absorption at that density, in VASP, 2 runs (167 to 168 atoms): 1,885 to 2,915 s each on 16 vCPUs (AMD EPYC).", "LAK ground state, with core levels and field gradients, in VASP, 2 runs (167 to 168 atoms): 977 to 1,014 s each on 16 vCPUs (AMD EPYC, Intel Xeon)."]}